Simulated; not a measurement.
{"formula": "FePt3", "space_group": "Pm-3m", "property": "relaxed structure and ground state", "method": {"name": "r²SCAN+D4", "program": "dft", "in_general": "The crystal is relaxed with density functional theory in a plane-wave PAW code, using r²SCAN+D4, with spin. That is r²SCAN, a meta-GGA functional, with the D4 correction for dispersion forces. DFT starts from a learned potential's guess (PET-MAD or PET-OMat) where that lies near the starting structure, and from the starting structure too where the guess goes far. A few collinear magnetic orders are tried wherever a moment survives, and the relaxation keeps the starting symmetry unless such an order lowers it. All this is at 0 K, for perfectly ordered crystals, without zero-point energy, spin–orbit coupling or a Hubbard U. D4 adds an attraction between pairs of atoms, whose strength goes by their elements, their numbers of neighbours and their estimated charges, and a term for triples. For many elements the pairs' strength can change abruptly with the number of neighbours, which put steps of up to 40 meV per atom in the energies of their measured crystals as we scaled the cells. Such steps turned up with Be, Na, Mg, K, Ca, Cr, Mn, Fe, Co, Ni, Rb, Sr, Tc, Ru, Pd, In, Sn, Cs, Ba, Eu, Re, Os, Tl and Pb, though seldom with some of them. Smaller ones, of up to about 7 meV per atom, also turned up with some of the other elements, most often Mo and W.", "caveats": ["In our tests, without D4, r²SCAN made most magnetic metals' net moments too large, a few by over half. A weak moment can be several times too large, and even a large one may not be real.", "r²SCAN puts the magnetic metals Cr, Fe and Co too low in energy beside many of their compounds, so one that has been made can seem unstable, most of all where that element is among its competing phases. In our tests, the formation energies of CoSb, Co₂P, Zr₂Co, HfCo₂, FeGe, FeSi and Cr₃Si lay about 0.1 to 0.2 eV per atom above measured ones, but those of Pt's alloys with Cr or Fe (CrPt₃, FePt, FePt₃ and Fe₃Pt) lay about as far below."]}, "notes": ["r²SCAN puts the magnetic metals Cr, Fe and Co too low in energy beside many of their compounds, so one that has been made can seem unstable, most of all where that element is among its competing phases. In our tests, the formation energies of CoSb, Co₂P, Zr₂Co, HfCo₂, FeGe, FeSi and Cr₃Si lay about 0.1 to 0.2 eV per atom above measured ones, but those of Pt's alloys with Cr or Fe (CrPt₃, FePt, FePt₃ and Fe₃Pt) lay about as far below.", "In our tests, without D4, r²SCAN made most magnetic metals' net moments too large, a few by over half. A weak moment can be several times too large, and even a large one may not be real.", "The dispersion term of r²SCAN+D4 can change abruptly with an atom's number of neighbours. As we scaled measured crystals' cells, this put steps of up to 39 meV per atom in the energies of some with Fe. We didn't check this crystal or its elements' references for such a step. One could make its cell and energy wrong."], "caution": "Some of these results are doubtful; see the notes after them.", "structure": {"cell": {"a": 3.874}, "sites": [["Fe", "1a", 0, 0, 0], ["Pt", "3c", 0, 0.5, 0.5]], "relaxed_in": "r²SCAN+D4", "starting_structure": "a measured one from the Crystallography Open Database", "before_relaxation": {"space_group": "Pm-3m", "cell": {"a": 3.864}, "sites": [["Fe", "1a", 0, 0, 0], ["Pt", "3c", 0, 0.5, 0.5]]}}, "values": {"volume_Å3_per_atom": 14.54, "density_g_per_cm3": 18.3, "formation_energy_eV_per_atom": -0.295, "band_gap_eV": 0.0, "magnetic_order": "antiferromagnetic", "net_spin_moment_μB_per_formula_unit": 0.0, "largest_atomic_spin_moment_μB": 3.6}, "measured": ["Measured at an unlisted temperature: a = 3.864 Å (The Canadian Mineralogist 13, 117, 1975; COD 9013737). The relaxed volume is 0.8% larger."], "notes_on_the_results": {"notes": ["Relaxed FePt₃: space group Pm-3m, 4 atoms in the primitive cell, 14.54 Å³ per atom, 18.30 g/cm³", "Neighbours: Fe has 12 Pt at 2.74 Å [cuboctahedron]. Pt has 4 Fe at 2.74 Å and 8 Pt at 2.74 Å [cuboctahedron]. The shortest Fe–Fe distance is 3.87 Å.", "Formation energy: −0.295 eV per atom, from ferromagnetic bcc Fe (space group Im-3m) and fcc Pt (space group Fm-3m).", "Magnetism: antiferromagnetic, with no net moment. Spins are opposed in 1/3 of the Fe–Fe pairs at 3.87 Å and in 2/3 at 5.48 Å. The spins form alternating (100) layers, 3.9 Å apart. The moments within atomic spheres, whose radii are about 0.4 of each atom's shortest bond and so grow with it, are Fe ±3.60; Pt ±0.16 and 0.00 μB.", "This is the lowest state found from seven collinear starts. On the structure relaxed from parallel spins, rougher runs with fewer k-points give the states these energies in meV per Fe, by the share of Fe–Fe pairs that are opposed: half at 3.88 Å, −37; 2/3 at 3.88 Å, −33; this order (1/3 at 3.88 Å), −32; parallel, 0; all at 3.88 Å, +37. With each relaxed and with the full k-points, this state lies 39 meV per Fe below parallel spins. The order that is lowest in the list ends 5.1 meV per Fe above this one. The list leaves out the state without moments, which lies at +2114.", "By our own fit to the orders' energies, the couplings compete. So a non-collinear order, which this search leaves out, may be lower.", "This order strains the crystal by up to 0.8%, which is averaged out in the structure above.", "Band gap (r²SCAN+D4): none, so it is a metal. The density of states at the Fermi level, averaged over about 0.1 eV, is 0.72 per eV per atom."], "on_the_method": {"caveats": ["By our own fit to the orders' energies, the couplings compete. So a non-collinear order, which this search leaves out, may be lower."]}}, "run_times": {"this_calculation": ["r²SCAN+D4 single point, 10 runs: from 4 s (4 atoms, 9×9×9 k-mesh, light settings) to 21 s (8 atoms, 432 k-points, spin-polarised, light settings) on 4 vCPUs, summing to 80 s.", "r²SCAN+D4 single point, 3 runs (spin-polarised): from 17 s (16 atoms, 256 k-points, light settings) to 3.0 min (16 atoms, 864 k-points) on 16 vCPUs, summing to 3.6 min.", "r²SCAN+D4 relaxation (4 atoms, 686 k-points, spin-polarised, 5 steps): 7 s on 4 vCPUs (AMD EPYC).", "r²SCAN+D4 relaxation, 4 runs (spin-polarised): from 14 s (8 atoms, 384 k-points, 5 steps) to 76 s (16 atoms, 864 k-points, 4 steps) on 16 vCPUs, summing to 2.3 min.", "r²SCAN+D4 single point (4 atoms, 9×9×9 k-mesh, spin-polarised, light settings): 6 s on 4 vCPUs (Intel Xeon).", "r²SCAN+D4 single point with band energies (8 atoms, 1,728 k-points, bands at 175 k-points, spin-polarised): 27 s on 16 vCPUs (Intel Xeon).", "Together these used 1.8 vCPU-hours."]}}